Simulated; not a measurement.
{"formula": "Ti5Si4", "space_group": "Pnma", "property": "surface energy and work function", "of": {"face": "(1 0 0)", "termination": "Si, with Ti3Si2 at 0.22 Å beneath it as cut"}, "method": {"name": "r²SCAN on a slab", "program": "dft", "known_error": "In our r²SCAN tests, work functions were 0.2 eV too low on average and up to 0.7 (37 faces of 16 crystals), and five elements' mean surface energies within 21% of measurement; compounds' are untested."}, "notes": ["The surface stress is rough: in our test on one face of a metal, it went from 0.8 to 1.9 N/m with the mesh and the thickness.", "The cut breaks 28.7 Ti–Si (2.48 to 2.86 Å), 23.9 Ti–Ti (2.89 to 3.40 Å) and 2.4 Si–Si (2.36 Å) bonds per nm², for the two new faces together.", "The slab is bare and stoichiometric. A learned potential (PET-OMat) chose its cut and starting positions, from which r²SCAN relaxed it. A reconstruction may have been missed, and no other thickness was tried."], "structure": {"cell": {"a": 6.488, "b": 12.638, "c": 6.62}, "sites": [["Ti", "4c", 0.1643, 0.25, 0.0039], ["Ti", "8d", 0.0019, 0.0958, 0.6768], ["Ti", "8d", 0.1594, 0.6261, 0.8271], ["Si", "4c", 0.0397, 0.25, 0.3926], ["Si", "4c", 0.2997, 0.25, 0.6426], ["Si", "8d", 0.1743, 0.0381, 0.0339]], "relaxed_in": "r²SCAN", "starting_structure": "a calculated one from the Materials Cloud three-dimensional crystals database, as copied in the data set Massive Atomic Diversity", "slab": {"atoms": 72, "thickness_A": 13.0, "surface_cell": {"a": 6.62, "b": 12.64, "gamma": 90.0}}}, "values": {"surface_energy_J_per_m2": 2.3, "work_function_eV": 3.86, "tensile_surface_stress_averaged_over_directions_N_per_m": 0.7, "outer_atoms_move_out_from_slab_middle_A": {"Si": 0.03}}, "ground_state": {"method": "r²SCAN", "program": "dft", "energy_above_hull_meV_per_atom": 0, "magnetic_order": "none"}, "run_times": {"this_property": ["The learned potential PET-OMat, first guess at the structure, which DFT may not use (36 atoms): 11 s on 4 vCPUs (Intel Xeon).", "The learned potential PET-OMat, screening and relaxations of candidate slabs, 4 runs: from 59 s (at most 112 atoms, 1 face) to 4.0 min (at most 112 atoms, 12 faces) on 16 vCPUs (AMD EPYC), summing to 7.9 min.", "r²SCAN relaxation in a fixed cell, 4 runs (cell with vacuum): from 37 s (36 atoms, 36 k-points, 5 steps) to 2.4 min (72 atoms, 18 k-points, 6 steps) on 16 vCPUs, summing to 5.8 min.", "r²SCAN single point, 2 runs (36 atoms): 59 s (81 k-points, cell with vacuum) and 1.8 min (486 k-points) on 4 vCPUs (AMD EPYC 9R45).", "r²SCAN single point, 5 runs: from 47 s (36 atoms, 450 k-points) to 2.4 min (72 atoms, 45 k-points, cell with vacuum) on 16 vCPUs (AMD EPYC), summing to 7.1 min.", "Together these used 5.7 vCPU-hours.", "These runs were for 4 cuts of its faces together."]}}